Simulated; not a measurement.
{"formula": "MgCdTeSe", "space_group": "R3m", "property": "point defect", "of": {"defect": "Al on Mg's site"}, "method": {"name": "HSE06 supercell at one k-point, with the atoms held where r²SCAN+rVV10 left them after a search in PBEsol, and corrected for its size", "program": "VASP 6.6.1, with our DFT code for the band gap and the permittivities, and pydefect 0.10.1 for the correction"}, "notes": ["Charges from +1 to −1 were calculated, in a supercell of 48 atoms whose images lie 11.7 Å apart. There, at one mean-value k-point, away from Γ, VASP relaxed eleven defect structures with PBEsol, and then, with r²SCAN+rVV10, the best at each charge that the defect held. A relaxation stops, often at its first step in the second functional, once it is predicted to gain under 4 meV more in the first or 8 meV in the second, and that gain is counted. One that runs out of steps may have up to 50 meV left. The size correction (after Kumagai and Oba) uses a static permittivity of 8.5.", "Only the nearest neighbours are listed, so longer bonds may be left out.", "A shallow level's depth isn't the hybrid's own, since the model takes its mass and permittivity from the study in r²SCAN.", "The remaining notes are on the crystal's structure and ground state.", "The gap in r²SCAN+rVV10 is typically 20 to 30% too narrow, by our tests.", "With spin–orbit coupling a gap in r²SCAN+rVV10 is usually too narrow, so it needn't be nearer the real one than the gap without."], "structure": {"cell": {"a": 4.409, "c": 21.656}, "sites": [["Mg", "3a", 0, 0, 0], ["Cd", "3a", 0, 0, 0.4864], ["Te", "3a", 0, 0, 0.8709], ["Se", "3a", 0, 0, 0.364]], "relaxed_in": "r²SCAN+rVV10", "starting_structure": "a calculated one from the Alexandria database"}, "values": {"host_band_gap_eV": 1.83, "stable_charges": [1, 0], "further_charges_may_be_stable": true, "transition_levels": [{"charges": "+1/0", "above_valence_band_eV": 1.8, "below_conduction_band_eV": 0.03, "kind": "shallow donor"}]}, "ground_state": {"method": "r²SCAN+rVV10", "program": "our DFT code", "energy_above_hull_meV_per_atom": 72, "magnetic_order": "none"}, "notes_on_the_results": {"notes": ["VASP then ran HSE06 on four of the defect's structures and on the perfect cell, with the atoms held. Those are the states that were stable in r²SCAN or might become so, and the hybrid hasn't tested any other charge. The valence-band top is the perfect cell's highest level, moved by r²SCAN's step from its k-point to the true top, and the gap of 1.8 eV is HSE06's by our DFT code. These values leave out spin–orbit coupling, which narrows the ground state's gap by 0.26 eV.", "As the Fermi level rises through the gap, the defect's charge goes from +1 to 0. (+1/0) is shallow: no deeper state of its electron was found, and a hydrogen-like model with a calculated band mass of 0.17 free-electron masses binds it by roughly 0.032 eV. No negative state was found to be stable in the gap (but no starting structure put a second electron into the first one's distortion).", "Counting from the valence-band top, the study from r²SCAN+rVV10's energies, in the same gap, has (+1/0) at 1.69 eV. That study's energy at a charge of 0 isn't plain r²SCAN's, whose self-interaction tends to spread a carrier. The trapped electron's energy is taken from its orbital, as calculated in the same structure without that carrier. Not all of that study's levels are settled.", "At a charge of +1, it has 3 Se at 2.47 Å and 1 Te at 2.64 Å, where Mg had 3 Se at 2.63 Å and 1 Te at 2.80 Å."], "on_the_method": {"known_error": "Twenty donors' levels were 0.13 eV from measured ones on average, but the eight deeper than 0.1 eV were 0.3 off and the worst 1.2."}}, "run_times": {"this_property": ["Our DFT code, r²SCAN single point, 2 runs (4 atoms): 7 s (108 k-points) and 10 s (338 k-points) on 4 vCPUs (AMD EPYC).", "Our DFT code, r²SCAN single point with band energies, 2 runs (4 atoms, 108 k-points): 6 s (bands at 3 k-points) and 11 s (bands at 68 k-points) on 4 vCPUs (AMD EPYC).", "Our DFT code, HSE06 single point (4 atoms, 108 k-points): 18 s on 16 vCPUs (AMD EPYC).", "Our DFT code, r²SCAN single point with band energies (4 atoms, 196 k-points, bands at 4 k-points): 11 s on 4 vCPUs (Intel Xeon Platinum 8124M).", "Our DFT code, r²SCAN DFPT Γ-point phonons, permittivity and Born charges with their ground state (4 atoms, 108 k-points, 256-point k-mesh for the density and further k-points of its own for the field's response): 78 s on 4 vCPUs (Intel Xeon 6975P-C).", "pydefect, finite-size charge corrections, 15 runs: 1 to 4 s each on 4 vCPUs, summing to 32 s.", "Its runs, timed or not, include those on the perfect crystal, and the semilocal search for the defect's structures."]}}